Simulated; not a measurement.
{"material": "amorphous SiO₂/largely crystalline HfO₂ with an oxide layer of 50% B and 50% V", "family": "dipole layers between amorphous silica and largely crystalline hafnia", "design": {"dopant": "B", "codopant": "V", "share": 50}, "added_cations_1e14_per_cm2": {"B": 3.63, "V": 3.63}, "method": "Learned potentials made this structure. NEP89 quenched the two films, and PET-MAD relaxed them, and then, with every mass set to 25 u, melted the middle of the stack at 5000 K, held it at 3200 K for 4.5 ps, cooled it to 1400 K in 9 ps and then to 100 K, and relaxed it. r²SCAN at 500 eV (PAW, Γ point, dipole correction) then relaxed it for up to 12 steps, towards 0.12 eV/Å. Atoms tagged 0 stayed where the potentials put them, and those tagged 2 moved as one body. The undoped stacks' and crystalline oxides' values were calculated beforehand in the DFT code, with the same PAW files. A threshold shift is the vacuum step of a blank, which is the same stack with a layer of HfO₂, less this stack's.", "check_against_measurements": "This method missed its check: for six elements, differences between mean shifts were 0.32 V off, where 0.25 was allowed and predicting no change gives 0.44. That supports a large change's direction, and not its size. The other quantities are unchecked. No measured shift was compared for B. No measured shift was compared for V.", "limits": "There is no silicon channel, gate metal or fixed charge, and the layer was put at the interface by hand. The potentials have no explicit long-range electrostatics. PET-MAD's energies favour large dipoles more than r²SCAN's do, so it probably exaggerates differences between layers. The slab's free faces can set its gap. The melt's height is fixed by an assumed volume for each oxide, which the added thickness mostly repeats.", "note": "This is one small glass. Its step scatters from glass to glass by 0.6 to 1.2 V, depending on the layer, so only the mean of many is a prediction. A state's shares are as the DFT code divides it among the atoms, and another division would give other shares.", "zero_of_the_shifts": "The blank only adds HfO₂ to HfO₂, which should shift nothing, yet its vacuum step lies 0.26 ± 0.05 V from that of the stack with no layer, for an unknown cause. So the zero of these shifts is unsure by about that much, and those from the blank were mostly more negative than the measured ones. This layer's mean shift is negative from the blank and positive from the stack with no layer, so the calculation doesn't show which way it moves a threshold.", "threshold_shift_of_all_cells_V": {"mean": -0.164, "standard_error": 0.074, "cells": 119, "mean_from_the_stack_with_no_layer": 0.111}, "r2SCAN": {"vacuum_step_hafnia_less_silica_eV": -0.377, "slab_gap_eV": 1.117, "highest_filled_state_shares": {"Si": 0.0, "O": 0.94, "Hf": 0.05, "V": 0.0, "B": 0.0}, "lowest_empty_state_shares": {"Si": 0.01, "O": 0.27, "Hf": 0.0, "V": 0.71, "B": 0.01}, "threshold_shift_V": -1.239, "largest_force_left_eV_per_angstrom": 0.064, "dopants": {"B": {"effective_coordination_number": 2.94, "oxygen_bond_angstrom": 1.37, "share_of_its_oxygens_on_Si": 0.17, "share_of_its_oxygens_on_Hf": 0.42}, "V": {"effective_coordination_number": 3.67, "oxygen_bond_angstrom": 1.697, "share_of_its_oxygens_on_Si": 0.27, "share_of_its_oxygens_on_Hf": 0.13}}, "Si_O_Si_bridges": 42, "oxygens_on_one_Si": 12, "O_O_bonds": 0}, "structure_from_the_learned_potentials": {"cell_angstrom": [10.5, 10.5, 29.0], "elements": "Si O Si O O O O O O Si O O O O Si Si O Si O Si O O O O Si O Si Si O O Si O O Si Si Si O O O Si O Si O O O Si Si Si Si O O O O O O O O O O O Si Si O O Si O O Si O O O O Hf O O O O O O O O O O O Hf Hf Hf O Hf O O O O O Hf Hf O O Hf O Hf O O O Hf O O O O Hf Hf O O Hf O O O O Hf Hf O O Hf Hf O O Hf O O Hf O O O Hf Hf O O O Hf O Hf O Hf O O O O O V O O O O B B O O V V O O O B O O V B O", "tags": "111010101100101011100001100001100000100110101101111001101110001000011100111121222112111212221112212122221211222122212111211211122111122112212222111111111111111111111111", "positions_angstrom": [[9.5, 9.861, 17.362], [10.38, 0.941, 10.138], [4.372, 10.065, 11.352], [9.895, 1.526, 6.051], [0.282, 9.594, 16.342], [2.95, 8.216, 5.329], [1.858, 7.564, 17.758], [3.954, 6.67, 8.754], [8.982, 2.135, 11.997], [9.848, 0.79, 11.685], [7.539, 0.433, 5.283], [5.524, 9.154, 5.254], [4.03, 8.881, 10.274], [8.316, 4.594, 7.695], [7.425, 9.532, 11.306], [4.426, 3.384, 8.577], [2.032, 0.845, 14.759], [7.25, 4.412, 8.897], [2.05, 2.337, 10.404], [0.412, 2.685, 6.594], [1.203, 8.597, 7.24], [1.874, 0.763, 8.219], [1.94, 2.366, 6.178], [7.386, 5.734, 9.826], [6.572, 6.948, 10.454], [10.326, 4.081, 6.029], [7.068, 9.426, 5.724], [8.041, 10.284, 8.324], [0.317, 2.795, 8.223], [6.119, 7.875, 9.212], [1.896, 10.412, 13.447], [9.375, 7.399, 7.275], [2.1, 6.208, 6.824], [9.219, 7.242, 5.657], [4.06, 9.236, 5.984], [2.875, 1.327, 7.029], [0.654, 0.556, 12.585], [3.12, 4.274, 8.249], [8.546, 5.795, 5.332], [7.764, 3.126, 11.618], [8.162, 10.138, 16.524], [1.636, 7.568, 6.051], [7.533, 7.902, 11.358], [5.764, 4.244, 8.224], [7.608, 3.254, 10.006], [3.591, 2.266, 10.953], [8.265, 1.59, 6.16], [4.566, 8.15, 8.915], [0.938, 6.984, 10.471], [4.482, 3.347, 10.171], [7.536, 10.179, 9.824], [0.289, 7.352, 5.124], [3.415, 0.221, 5.985], [10.318, 6.359, 11.506], [5.261, 6.454, 11.285], [9.588, 9.929, 7.988], [8.302, 4.555, 12.284], [4.259, 0.886, 10.452], [8.768, 10.097, 12.015], [7.849, 1.303, 7.738], [10.303, 8.498, 8.038], [2.657, 5.803, 8.298], [1.459, 5.905, 9.389], [7.112, 9.356, 7.356], [8.732, 4.411, 6.151], [4.313, 8.902, 7.535], [8.168, 8.371, 5.123], [1.019, 1.718, 9.266], [3.244, 10.264, 12.499], [0.134, 8.112, 9.604], [4.19, 2.051, 7.674], [7.878, 3.098, 5.658], [6.357, 9.582, 16.987], [4.252, 5.821, 20.226], [4.27, 0.427, 20.262], [9.646, 5.898, 18.147], [0.755, 4.165, 23.876], [5.761, 0.742, 17.795], [4.256, 4.166, 23.876], [0.756, 9.415, 23.877], [9.508, 1.756, 21.867], [4.027, 2.856, 19.577], [3.36, 5.437, 12.802], [7.756, 9.414, 23.876], [1.152, 1.274, 16.514], [7.779, 4.873, 18.33], [9.765, 7.27, 19.719], [4.258, 9.414, 23.876], [2.348, 6.804, 19.728], [6.007, 9.731, 22.057], [6.005, 1.758, 21.867], [9.508, 9.731, 22.056], [7.775, 0.922, 20.123], [6.195, 6.717, 14.426], [1.567, 8.124, 15.715], [2.506, 8.264, 23.447], [4.253, 6.974, 23.814], [5.675, 8.931, 15.18], [9.507, 3.014, 23.449], [0.995, 2.863, 19.615], [4.257, 5.599, 22.346], [7.759, 4.165, 23.877], [7.759, 6.972, 23.817], [4.258, 1.724, 23.823], [5.841, 7.16, 19.679], [2.506, 4.483, 22.058], [0.942, 8.143, 20.105], [7.763, 7.528, 16.412], [9.507, 4.478, 22.054], [6.007, 3.014, 23.45], [9.507, 8.263, 23.448], [4.122, 3.251, 16.75], [0.757, 6.972, 23.821], [4.258, 0.352, 22.351], [2.501, 7.01, 21.863], [6.514, 8.678, 18.722], [0.757, 1.724, 23.822], [2.44, 0.889, 17.839], [0.561, 4.35, 18.376], [2.528, 1.434, 19.738], [2.508, 1.762, 21.868], [4.174, 5.669, 15.928], [9.67, 1.685, 19.743], [2.507, 3.016, 23.451], [0.704, 3.165, 16.783], [9.323, 8.798, 18.53], [4.416, 4.415, 18.436], [6.008, 4.482, 22.058], [6.008, 7.007, 21.865], [5.864, 1.589, 19.558], [0.746, 0.485, 20.295], [2.487, 5.107, 18.407], [9.112, 3.462, 18.911], [7.758, 0.349, 22.349], [0.756, 5.601, 22.347], [9.986, 0.859, 17.86], [1.211, 6.232, 15.179], [7.757, 1.722, 23.819], [0.758, 0.351, 22.35], [7.724, 6.15, 20.05], [7.759, 5.598, 22.347], [9.51, 7.007, 21.865], [6.007, 8.264, 23.446], [2.508, 9.735, 22.059], [5.217, 3.673, 14.162], [2.263, 4.085, 14.795], [7.694, 4.904, 16.226], [3.944, 2.561, 12.508], [7.646, 6.359, 15.339], [5.906, 5.87, 18.168], [5.929, 9.9, 11.873], [4.351, 7.847, 13.483], [1.553, 8.904, 13.915], [5.4, 7.884, 14.418], [5.172, 3.006, 12.987], [0.664, 5.632, 20.205], [8.985, 6.546, 14.054], [3.756, 6.822, 12.176], [3.949, 4.187, 15.351], [3.912, 7.961, 18.788], [0.313, 4.635, 13.64], [6.375, 3.461, 18.85], [1.31, 5.025, 14.599], [6.354, 2.74, 12.303], [3.368, 8.701, 16.463], [9.599, 5.538, 12.846], [3.129, 8.134, 17.67], [2.212, 7.39, 11.39]]}, "structure_after_r2SCAN": {"cell_angstrom": [10.5, 10.5, 29.0], "elements": "Si O Si O O O O O O Si O O O O Si Si O Si O Si O O O O Si O Si Si O O Si O O Si Si Si O O O Si O Si O O O Si Si Si Si O O O O O O O O O O O Si Si O O Si O O Si O O O O Hf O O O O O O O O O O O Hf Hf Hf O Hf O O O O O Hf Hf O O Hf O Hf O O O Hf O O O O Hf Hf O O Hf O O O O Hf Hf O O Hf Hf O O Hf O O Hf O O O Hf Hf O O O Hf O Hf O Hf O O O O O V O O O O B B O O V V O O O B O O V B O", "tags": "111010101100101011100001100001100000100110101101111001101110001000011100111121222112111212221112212122221211222122212111211211122111122112212222111111111111111111111111", "positions_angstrom": [[9.398, 9.34, 17.212], [10.376, 0.895, 10.104], [4.395, 10.018, 11.342], [9.895, 1.526, 6.051], [0.243, 9.113, 16.235], [2.95, 8.216, 5.329], [1.937, 7.232, 17.666], [3.954, 6.67, 8.754], [8.992, 2.018, 11.968], [9.864, 0.672, 11.648], [7.539, 0.433, 5.283], [5.524, 9.154, 5.254], [4.126, 8.808, 10.278], [8.316, 4.594, 7.695], [7.409, 9.481, 11.293], [4.426, 3.384, 8.577], [1.94, 0.639, 14.71], [7.262, 4.364, 8.897], [2.027, 2.318, 10.402], [0.412, 2.685, 6.594], [1.203, 8.597, 7.24], [1.874, 0.763, 8.219], [1.94, 2.366, 6.178], [7.442, 5.665, 9.842], [6.574, 6.874, 10.4], [10.326, 4.081, 6.029], [7.068, 9.426, 5.724], [8.041, 10.284, 8.324], [0.317, 2.795, 8.223], [6.166, 7.774, 9.118], [1.91, 10.206, 13.403], [9.375, 7.399, 7.275], [2.1, 6.208, 6.824], [9.219, 7.242, 5.657], [4.06, 9.236, 5.984], [2.875, 1.327, 7.029], [0.677, 0.314, 12.494], [3.12, 4.274, 8.249], [8.546, 5.795, 5.332], [7.769, 3.0, 11.576], [8.035, 9.585, 16.402], [1.636, 7.568, 6.051], [7.468, 7.853, 11.334], [5.764, 4.244, 8.224], [7.616, 3.168, 9.963], [3.571, 2.2, 10.929], [8.265, 1.59, 6.16], [4.617, 8.122, 8.888], [0.881, 6.95, 10.438], [4.476, 3.285, 10.164], [7.513, 10.145, 9.812], [0.289, 7.352, 5.124], [3.415, 0.221, 5.985], [10.282, 6.304, 11.477], [5.245, 6.325, 11.153], [9.588, 9.929, 7.988], [8.265, 4.439, 12.242], [4.198, 0.809, 10.409], [8.781, 9.989, 11.972], [7.849, 1.303, 7.738], [10.303, 8.498, 8.038], [2.657, 5.803, 8.298], [1.426, 5.883, 9.353], [7.112, 9.356, 7.356], [8.732, 4.411, 6.151], [4.313, 8.902, 7.535], [8.168, 8.371, 5.123], [1.006, 1.704, 9.26], [3.282, 10.153, 12.495], [0.09, 8.1, 9.597], [4.19, 2.051, 7.674], [7.878, 3.098, 5.658], [6.176, 9.111, 16.874], [4.096, 5.292, 20.134], [4.098, -0.109, 20.147], [9.468, 5.385, 18.029], [0.581, 3.619, 23.771], [5.658, 0.288, 17.689], [4.083, 3.62, 23.771], [0.582, 8.868, 23.772], [9.334, 1.21, 21.762], [3.85, 2.309, 19.497], [3.208, 5.264, 12.486], [7.582, 8.867, 23.771], [0.973, 0.896, 16.44], [7.594, 4.358, 18.212], [9.571, 6.742, 19.608], [4.084, 8.868, 23.772], [2.179, 6.321, 19.632], [5.833, 9.185, 21.952], [5.831, 1.212, 21.762], [9.334, 9.185, 21.951], [7.609, 0.387, 20.021], [6.169, 6.378, 14.194], [1.752, 7.845, 15.679], [2.332, 7.718, 23.342], [4.079, 6.428, 23.709], [5.682, 8.613, 14.944], [9.334, 2.468, 23.344], [0.819, 2.334, 19.515], [4.083, 5.053, 22.241], [7.585, 3.619, 23.772], [7.585, 6.426, 23.712], [4.084, 1.178, 23.719], [5.704, 6.679, 19.594], [2.332, 3.937, 21.953], [0.756, 7.616, 19.969], [7.468, 7.063, 16.379], [9.334, 3.932, 21.949], [5.833, 2.468, 23.345], [9.334, 7.717, 23.343], [4.113, 3.216, 16.579], [0.583, 6.426, 23.716], [4.084, -0.194, 22.246], [2.327, 6.464, 21.758], [6.389, 8.167, 18.6], [0.584, 1.177, 23.718], [2.301, 0.489, 17.708], [0.389, 3.85, 18.312], [2.348, 0.889, 19.647], [2.335, 1.215, 21.764], [3.969, 5.678, 15.584], [9.49, 1.16, 19.636], [2.333, 2.47, 23.346], [0.558, 2.782, 16.644], [9.225, 8.268, 18.372], [4.26, 3.93, 18.488], [5.834, 3.936, 21.954], [5.834, 6.461, 21.76], [5.7, 1.07, 19.478], [0.566, -0.054, 20.173], [2.31, 4.651, 18.319], [8.94, 2.94, 18.782], [7.584, -0.197, 22.244], [0.582, 5.055, 22.242], [9.826, 0.358, 17.729], [1.173, 6.05, 15.051], [7.583, 1.176, 23.714], [0.584, -0.195, 22.245], [7.572, 5.616, 19.934], [7.585, 5.052, 22.242], [9.336, 6.461, 21.76], [5.833, 7.718, 23.342], [2.334, 9.189, 21.955], [5.224, 3.665, 14.029], [2.219, 3.903, 14.639], [7.52, 4.475, 16.076], [3.952, 2.439, 12.479], [7.511, 5.958, 15.242], [5.727, 5.385, 18.075], [5.944, 9.909, 11.872], [4.303, 7.568, 13.334], [1.695, 8.687, 13.898], [5.398, 7.556, 14.218], [5.186, 2.914, 12.914], [0.482, 5.129, 20.101], [8.952, 6.34, 14.063], [3.694, 6.674, 11.974], [3.893, 4.128, 15.175], [3.825, 7.561, 18.953], [0.27, 4.474, 13.508], [6.203, 2.968, 18.808], [1.266, 4.845, 14.473], [6.356, 2.596, 12.232], [3.617, 8.432, 16.623], [9.558, 5.428, 12.794], [3.204, 7.814, 17.753], [2.174, 7.413, 11.288]]}, "run_times": ["melt and quench of 2 cells with the learned potential PET-MAD, 64 runs (168 atoms): 3,073 to 8,856 s each on 4 vCPUs (AMD EPYC, Intel Xeon).", "r²SCAN relaxation, 128 runs (168 atoms): 133 to 904 s each on 16 vCPUs (AMD EPYC, Intel Xeon).", "HSE06 single point, 4 runs (168 atoms): 426 to 1,150 s each on 16 vCPUs (AMD EPYC, Intel Xeon)."]}